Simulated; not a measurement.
{"step": "tmeda* → CH3N(CH2)CH2CH2N(CH3)CH3* + H*", "abbreviations": {"tmeda": "tetramethylethylenediamine, C6H16N2"}, "face": "Ni₂Al₃(10-11)", "about": "Part of a network of reactions for the thermal atomic layer deposition of Ni2Al3 on itself. The slab was cut from the crystal at rev-vdW-DF2's lattice (a = 4.023, c = 4.895 Å), and is 8.5 Å thick, with its lowest 56% of atoms held and Al outermost. In rev-vdW-DF2 it had the lowest surface energy of 27 endings of 9 low-index faces that aren't polar, each in its smallest cell, at chemical potentials midway between those of the film's equilibria with its two neighbouring solids. In rev-vdW-DF2's tests of this slab with Cl, CO and an adatom, a finer k-mesh than the energies' moved an energy of adsorption by up to 0.01 eV (0.9%), a wider cell (where the site was the same) by 0.01 eV (0.9%), and more held layers by 0.04 eV (2.9%), where the percentages are of those energies' mean size.", "method": "Plane-wave PAW DFT in our DFT code. rev-vdW-DF2 made the structures and vibrations, from starts that learned potentials proposed, and r²SCAN+rVV10, optB88-vdW and RPBE are single points on those structures. optB88-vdW is close kin to rev-vdW-DF2, so their agreement shows little, and RPBE has no dispersion, so it binds large fragments too weakly. A star marks what is adsorbed. Each fragment is alone in its cell on a clean face, where a film that grows is crowded and rough. Energies are electronic, with no zero-point energy unless they say so. The slab is Al60Ni30, with its lowest 50 atoms held, in a cell of 1.21 nm² by 25 Å, with a dipole correction. Its k-mesh is 2×2 shifted for structures and 3×3 for energies, which are extrapolated from a Gaussian smearing of 0.2 eV. Each energy had a search for lower electronic states. rev-vdW-DF2's also tested for a magnet, and the other methods have spin only where it found one. Wavenumbers are with the slab held still, so by the reduced mass the stretch of a bond to one of its atoms is too low, by up to about half where that atom is much the lighter. Reactants and products are each at their lowest found, and apart, from runs that aren't among those timed here. Free molecules and solids were relaxed in rev-vdW-DF2 too, in cells and meshes of their own, and each method has one cutoff for them and the slab. Atoms count as bonded within 1.22 times the sum of their covalent radii plus 0.1 Å, and hollows of different stacking aren't told apart.", "search": "The learned potential PET-MAD began 18 scans and 40 guesses with the bonds half made, and refined the lowest, which it also tried at 24 other places. Another learned potential climbed from 32 copies of the lowest tops. DFT tried 3 of the lowest paths, and a lower one may exist. Moves between sites and conformers are taken to be faster than the step. One calculator jumped between all these structures, which is the likely cause of any warning on its trajectory's energy.", "known_errors": ["Against 15 barriers of small molecules on Ru, Rh, Ir and NiAl, derived from measurements (three are those of functionals that match molecular beams, one of them RPBE), the mean absolute error was 0.41 eV (46% of the mean size) in rev-vdW-DF2, 0.50 (55%) in r²SCAN+rVV10, 0.35 (39%) in optB88-vdW and 0.16 (18%) in RPBE. On average rev-vdW-DF2 put the 7 from the gas 0.56 eV (77%) too low, the 5 splittings on the surface 0.29 eV (31%) too low and the 3 recombinations 0.28 eV (22%) too high. In rev-vdW-DF2, 29 differences between them of over 0.2 eV (0.87 on average) were 58% off, and 86% had the right sign. So rev-vdW-DF2 missed our pass mark (0.2 eV and 25%, with differences under 50% off and 85% right in sign). RPBE met it. Trends between faces are barely tested. No measured case had a halogen, a precursor or a large ligand, or was on Mo or a silicide.", "A random 162 steps were searched again on PET-MAD alone, about three times as hard and from another seed. In rev-vdW-DF2 its top was over 0.1 eV lower (about 14% of a typical barrier) in 24, and that much higher in 11. Only 10 of the lower ones were converged saddles that lead to the products, and those were at most 0.5 eV lower.", "As a test of the program alone, VASP made r²SCAN+rVV10 single points on the same structures for 1099 steps of smaller fragments without spin. Its barriers differed from our DFT code's by a mean 0.004 eV (0.6% of their mean size), and by at most 0.03."], "outcome": "The top is a saddle that was converged on DFT's forces, with a negative curvature along its mode. DFT relaxations from its two sides gave the structures before and after it. Those could stop at 0.05 eV/Å, so either may be a shelf and no true minimum.", "top_above_the_reactants_eV": {"rev-vdW-DF2": 1.29, "r²SCAN+rVV10": 1.37, "optB88-vdW": 1.31, "RPBE": 1.4, "range": "0.11 eV, 8% of their mean size (0.08 eV without RPBE)"}, "top_above_the_free_molecule_eV": {"rev-vdW-DF2": -0.37, "r²SCAN+rVV10": -0.39, "optB88-vdW": -0.4, "RPBE": 1.21, "range": "1.61 eV, 272% of their mean size (0.03 eV without RPBE)", "signs": "differ, but only by RPBE's"}, "reaction_energy_eV": {"rev-vdW-DF2": -0.51, "r²SCAN+rVV10": -0.56, "optB88-vdW": -0.59, "RPBE": -0.44, "range": "0.15 eV, 29% of their mean size (0.08 eV without RPBE)", "signs": "agree"}, "rates": {"about": "By transition-state theory, at kT/h over the highest in free energy of the top and the two sides, with no tunnelling, diffusion or count of equivalent paths. Where two fragments meet, a constant is per site, and is to be multiplied by both coverages. The adsorbate's atoms vibrate harmonically on a rigid slab, with imaginary modes and those under 50 cm⁻¹ raised to that, which understates the entropy of what is loosely bound.", "°C": [200, 300, 400], "forward": {"rev-vdW-DF2_zero_point_change_to_the_top_eV": -0.23, "rev-vdW-DF2_prefactor_over_the_top_at_300_°C_per_s": "4.0e+12", "log10_rate_constant_per_s": {"rev-vdW-DF2": [1.3, 3.3, 4.8], "r²SCAN+rVV10": [0.4, 2.6, 4.1], "optB88-vdW": [0.9, 3.0, 4.5], "RPBE": [0.1, 2.3, 3.9], "range": [1.2, 1.0, 0.9], "range_without_RPBE": [0.9, 0.7, 0.7]}}, "backward": {"rev-vdW-DF2_zero_point_change_to_the_top_eV": -0.06, "rev-vdW-DF2_prefactor_over_the_top_at_300_°C_per_s": "7.0e+12", "log10_rate_constant_per_s": {"rev-vdW-DF2": [-5.7, -2.5, -0.2], "r²SCAN+rVV10": [-7.2, -3.6, -1.2], "optB88-vdW": [-6.9, -3.4, -1.0], "RPBE": [-6.1, -2.8, -0.4], "range": [1.5, 1.1, 1.0], "range_without_RPBE": [1.5, 1.1, 1.0]}}, "from_the_gas": {"about": "Of an ideal gas that is trapped at every collision, and then either leaves or takes this step, on 15 sites a nm².", "collisions_per_site_and_s_at_10_Pa": [7500.0, 6800.0, 6300.0], "log10_chance_per_collision": {"rev-vdW-DF2": [-1.5, -2.3, -2.8], "r²SCAN+rVV10": [-1.2, -2.1, -2.6], "optB88-vdW": [-1.1, -2.0, -2.5], "RPBE": [-18.3, -16.2, -14.6], "range": [17.2, 14.2, 12.1], "range_without_RPBE": [0.4, 0.3, 0.3]}}}, "in_rev-vdW-DF2": {"apart": {"tmeda*": "N to 1 Al (×2)", "CH3N(CH2)CH2CH2N(CH3)CH3*": "C to 1 Al; N to 1 Al (×2)", "H*": "H to 1 Al"}, "along_the_path": {"before": {"eV_against_the_top_on_the_structures_mesh": -1.32, "parting_C6–H7_Å": 1.1, "bonded": "N to 1 Al (×2)"}, "top": {"eV_against_the_top_on_the_structures_mesh": 0.0, "parting_C6–H7_Å": 1.52, "bonded": "N to 1 Al (×2); C to 1 Al; H to 1 Al"}, "after": {"eV_against_the_top_on_the_structures_mesh": -1.72, "parting_C6–H7_Å": 2.98, "bonded": "N to 1 Al (×2); C to 1 Al; H to 1 Al"}}, "at_the_top": {"bonds_to_the_slab_Å": {"N5–Al(s)": [2.17], "C6–Al(s)": [2.37], "H7–Al(s)": [1.95], "N16–Al(s)": [2.28]}, "own_bonds_Å": {"C1–N5": 1.49, "N5–C6": 1.5, "N5–C10": 1.5, "C10–C13": 1.54, "C13–N16": 1.5, "N16–C17": 1.48, "N16–C21": 1.49}, "bader_charge_e": -1.0, "bader_charges_e": {"C1": 0.27, "N5": -1.08, "C6": -0.1, "C10": 0.27, "C13": 0.27, "N16": -1.06, "C17": 0.28, "C21": 0.27}, "work_function_eV": {"clean": 3.87, "with_it": 2.64}, "largest_move_of_a_slab_atom_Å": 0.31, "wavenumbers_cm-1": "1392i 76 94 109 144 168 187 194 202 239 265 287 303 314 331 353 422 448 461 496 527 541 757 779 812 858 918 947 978 1000 1008 1031 1046 1077 1106 1119 1145 1160 1198 1212 1224 1269 1298 1334 1371 1385 1388 1398 1409 1416 1416 1425 1429 1431 1442 1446 1449 2852 2880 2890 2893 2898 2907 2927 2940 2942 2971 2979 2989 3008 3010 3014", "structure_Å": "C1 0.00 0.00 2.88; H2 -0.27 -0.98 2.45; H3 -0.26 0.00 3.96; H4 1.08 0.15 2.75; N5 -0.77 1.06 2.17; C6 -2.23 0.73 2.25; H7 -2.99 1.82 1.51; H8 -2.33 -0.38 2.29; H9 -2.66 1.10 3.20; C10 -0.53 2.39 2.83; H11 -0.97 2.33 3.84; H12 -1.11 3.13 2.27; C13 0.96 2.79 2.95; H14 1.25 2.76 4.02; H15 1.60 2.06 2.42; N16 1.36 4.13 2.43; C17 0.49 5.19 2.98; H18 0.89 6.17 2.68; H19 -0.53 5.10 2.59; H20 0.47 5.14 4.09; C21 2.75 4.37 2.90; H22 2.78 4.37 4.01; H23 3.41 3.59 2.51; H24 3.09 5.35 2.54; Al(s) -0.27 1.17 0.07; Al(s) -3.12 0.27 0.11; Al(s) -3.74 3.06 0.20; Al(s) 1.49 4.14 0.15"}}, "notes": ["No barrier was sought between the gas and its adsorbed state."], "run_times": ["a search for a fragment's poses with the learned potential PET-MAD (114 atoms): 860 s on 16 vCPUs (AMD EPYC).", "a search for a step's saddles with the learned potential PET-MAD (114 atoms): 1,526 s on 16 vCPUs (Intel Xeon).", "rev-vdW-DF2 search for a saddle and its ends in our DFT code, with the learned potential PET-MAD choosing the steps (114 atoms): 510 s on 16 vCPUs (AMD EPYC).", "rev-vdW-DF2 relaxation of a slab in our DFT code (90 atoms): 31 s on 16 vCPUs (AMD EPYC).", "rev-vdW-DF2 single point on a slab in our DFT code, with a search for lower electronic states, 3 runs (90 to 114 atoms): 43 to 650 s each on 16 vCPUs (AMD EPYC, Intel Xeon).", "r²SCAN+rVV10 single point on a slab in our DFT code, with a search for lower electronic states, 2 runs (90 to 114 atoms): 135 to 156 s each on 16 vCPUs (AMD EPYC).", "optB88-vdW single point on a slab in our DFT code, with a search for lower electronic states, 2 runs (90 to 114 atoms): 32 to 49 s each on 16 vCPUs (AMD EPYC).", "RPBE single point on a slab in our DFT code, with a search for lower electronic states, 2 runs (90 to 114 atoms): 41 to 42 s each on 16 vCPUs (AMD EPYC).", "searches for saddles and their ends with a learned potential, and not DFT (114 atoms): 10 s on one shared H100.", "rev-vdW-DF2 force constants of an adsorbate by finite differences in our DFT code, 4 runs (114 atoms): 541 to 1,627 s each on 16 vCPUs (AMD EPYC, Intel Xeon)."]}